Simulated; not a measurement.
{"formula": "MgPSeS2", "space_group": "C2/m", "property": "self-trapping of a carrier as a small polaron", "of": {"carrier": "hole"}, "method": {"name": "r²SCAN+rVV10 supercell at one k-point, searched from several distortions in PBEsol, with the carrier's self-interaction avoided by taking its energy from an orbital of the distorted, neutral cell and its forces from a run with a twentieth of it, and corrected for the cell's size", "program": "VASP 6.6.1, with our DFT code for the permittivities, and pydefect 0.10.1 for the correction", "known_error": "In 34 cases in oxides and halides, of which only three were free holes, it agreed with measurement on whether a carrier traps itself."}, "notes": ["A starting distortion around a single atom was calculated for S and Se, and for no other element.", "The remaining notes are on the crystal's structure and ground state.", "The gap in r²SCAN+rVV10 is typically 20 to 30% too narrow, by our tests."], "structure": {"cell": {"a": 6.222, "b": 10.607, "c": 6.987, "beta": 106.26}, "sites": [["Mg", "4g", 0, 0.1696, 0], ["P", "4i", 0.4397, 0, 0.836], ["Se", "4i", 0.2545, 0, 0.2606], ["S", "8j", 0.2409, 0.3385, 0.239]], "relaxed_in": "r²SCAN+rVV10", "starting_structure": "a calculated one from the Open Quantum Materials Database"}, "values": {"trapping_energy_eV": 0.0}, "ground_state": {"method": "r²SCAN+rVV10", "program": "our DFT code", "energy_above_hull_meV_per_atom": 5, "magnetic_order": "none"}, "notes_on_the_results": {"notes": ["The supercell has 50 atoms, and its images lie 10.6 Å apart. In that cell, at one mean-value k-point, away from Γ, VASP relaxed five starting distortions with PBEsol, and then with r²SCAN+rVV10 the lowest that stayed localised and the likeliest that didn't. In r²SCAN+rVV10, at that k-point, the undistorted cell's highest filled orbital is 54% on S and 44% on Se, counting only what lies within spheres about the atoms. The hole's level is the energy of the highest filled orbital of the distorted, neutral cell.", "A localised hole is only metastable, and costs 0.02 eV more than a free one at the valence-band top. So the trapping energy is given as 0, though that cost is within this method's error. Its level lies 0.35 eV above that edge, and the distortion costs 0.37 eV.", "56% of its orbital is on one Se, with 15% in all on two S nearby. The Se's bond to P, of 2.18 Å, lengthens by 0.04 Å, and its 2 bonds to Mg, of 2.73 Å, lengthen by between 0.19 and 0.23 Å. The Se moves 0.18 Å relative to those neighbours.", "These energies already include pydefect's correction for the cell's small size, mostly for the ions' polarisation beyond it. It lowers the hole's energy by 0.13 eV and deepens its level by 0.24 eV, but those parts depend on the supercell, and only the totals belong to the crystal. The correction uses a high-frequency permittivity of 4.0 to 5.8 by axis, and a static permittivity of 4.5 to 9.5 by axis."]}, "run_times": {"this_property": ["Our DFT code, r²SCAN single point, 2 runs (10 atoms): 9 s (45 k-points) and 19 s (180 k-points) on 4 vCPUs (AMD EPYC).", "Our DFT code, r²SCAN single point with band energies (10 atoms, 45 k-points, bands at 99 k-points): 7 s on 16 vCPUs (AMD EPYC).", "Our DFT code, r²SCAN single point with band energies, 2 runs (10 atoms, 45 k-points): 10 s (bands at 11 k-points) and 13 s (bands at 33 k-points) on 4 vCPUs (AMD EPYC).", "Our DFT code, r²SCAN DFPT Γ-point phonons, permittivity and Born charges with their ground state (10 atoms, 84 k-points, further k-points of its own for the field's response): 57 s on 16 vCPUs (Intel Xeon).", "pydefect, finite-size charge corrections, 7 runs: 2 to 5 s each on 4 vCPUs (AMD EPYC), summing to 25 s."]}}